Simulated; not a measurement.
{"formula": "C12H19NO4", "space_group": "P2_1", "property": "Bader charges", "method": {"name": "r²SCAN+rVV10, with Bader's analysis of the density", "program": "our DFT code", "known_error": "In our tests on over 100 crystals, our DFT code's and VASP's mean charges of an element differed by 0.01 e in the median, and by about 0.3 e at most, in perchlorates, where our DFT code's match a calculation with all the electrons."}, "notes": ["Sites are numbered by element in the order of the structure's list, and are given only where an element's atoms differ by 0.05 e or more.", "A Bader charge is not an oxidation state: in a salt it's usually smaller, and in an alloy it also counts how the atoms share the space.", "Our own script averages the atoms' charges, and gives any maximum of the density on a bond between two like atoms of a non-metal or metalloid to those atoms.", "The remaining notes are on the crystal's structure and ground state.", "In a crystal of molecules, the gap in r²SCAN+rVV10 was typically 35 to 45% narrower than by G₀W₀ in our tests."], "structure": {"cell": {"a": 9.327, "b": 5.974, "c": 10.759, "beta": 101.36}, "sites": [["C", "2a", -0.0008, 0, 0.2716], ["C", "2a", 0.0679, 0.657, 0.6454], ["C", "2a", 0.1674, 0.0459, 0.9164], ["C", "2a", 0.2717, 0.4529, 0.1914], ["C", "2a", 0.2995, 0.3109, 0.0794], ["C", "2a", 0.3081, 0.093, 0.5731], ["C", "2a", 0.373, 0.8838, 0.5692], ["C", "2a", 0.3839, 0.4361, 0.9944], ["C", "2a", 0.3828, 0.2604, 0.6493], ["C", "2a", 0.4162, 0.5073, 0.2779], ["C", "2a", 0.4798, 0.7178, 0.2769], ["C", "2a", 0.4902, 0.3413, 0.3564], ["H", "2a", 0.0076, 0.8157, 0.6404], ["H", "2a", 0.0602, 0.6915, 0.4631], ["H", "2a", 0.058, 0.0051, 0.8658], ["H", "2a", 0.0905, 0.1768, 0.0668], ["H", "2a", 0.1009, 0.3662, 0.9524], ["H", "2a", 0.1796, 0.6945, 0.6966], ["H", "2a", 0.149, 0.7148, 0.2078], ["H", "2a", 0.2135, 0.9015, 0.972], ["H", "2a", 0.2003, 0.1253, 0.5169], ["H", "2a", 0.2069, 0.3503, 0.2454], ["H", "2a", 0.2338, 0.0957, 0.8484], ["H", "2a", 0.3259, 0.5882, 0.9578], ["H", "2a", 0.3168, 0.7541, 0.5077], ["H", "2a", 0.3337, 0.4249, 0.6498], ["H", "2a", 0.3587, 0.1601, 0.1177], ["H", "2a", 0.4004, 0.3341, 0.9146], ["H", "2a", 0.42, 0.8472, 0.2178], ["H", "2a", 0.4398, 0.1784, 0.361], ["H", "2a", 0.4912, 0.4816, 0.0489], ["O", "2a", 0.0195, 0.5574, 0.8445], ["O", "2a", 0.066, 0.5688, 0.5246], ["O", "2a", 0.068, 0.8292, 0.3173], ["O", "2a", 0.1913, 0.6421, 0.1399], ["N", "2a", 0.1557, 0.2329, 0.0047]], "relaxed_in": "r²SCAN+rVV10", "starting_structure": "a measured one from the Crystallography Open Database"}, "values": {"mean_charges_e": {"C": 0.25, "H": 0.16, "O": -1.24, "N": -1.14}, "charges_of_unlike_sites_e": {"C1": 1.7, "C2": 0.53, "C3": 0.25, "C4": 0.58, "C5": 0.32, "C6": -0.04, "C7": -0.04, "C8": -0.03, "C9": -0.05, "C10": -0.05, "C11": -0.06, "C12": -0.06, "H1": 0.07, "H2": 0.63, "H3": 0.09, "H4": 0.52, "H5": 0.52, "H6": 0.02, "H7": 0.63, "H8": 0.08, "H9": 0.08, "H10": 0.02, "H11": 0.05, "H12": 0.04, "H13": 0.07, "H14": 0.06, "H15": 0.03, "H16": 0.03, "H17": 0.04, "H18": 0.05, "H19": 0.03, "O1": -1.3, "O2": -1.2, "O3": -1.27, "O4": -1.21}, "mean_basin_volumes_Å3": {"C": 9.3, "H": 5.4, "O": 16.1, "N": 10.4}}, "ground_state": {"method": "r²SCAN+rVV10", "program": "our DFT code", "energy_above_hull_meV_per_atom": 135, "magnetic_order": "none"}, "run_times": {"this_property": ["Our DFT code, r²SCAN+rVV10 single point with Bader charges (72 atoms, 72 k-points): 36 s on 16 vCPUs (AMD EPYC)."]}}